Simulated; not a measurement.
{"formula": "Ag2MgCl6", "space_group": "P2_1/c", "property": "refractive index and optical absorption", "method": {"name": "r²SCAN+rVV10 by independent particles, moved to HSE06's gap, without excitons, local fields, phonons or spin–orbit coupling", "program": "dft", "known_error": "We have no test on magnets, and in our tests on 54 other crystals with direct gaps over 1.2 eV, it missed the refractive index measured below the gap by 3% on average."}, "notes": ["The onsets share the error of HSE06's gap. We have no test on such magnets, and in our tests on 44 magnetic insulators of 3d metals HSE06 missed the measured gap by 0.7 eV on average.", "The remaining notes are on the crystal's structure and ground state.", "r²SCAN+rVV10 can choose the wrong magnetic order, or give one to a crystal that really has none."], "caution": "Some of these results are doubtful; see the notes after them.", "structure": {"cell": {"a": 6.336, "b": 5.877, "c": 12.303, "beta": 115.27}, "sites": [["Ag", "4e", 0.3257, 0.0113, 0.8267], ["Mg", "2a", 0, 0, 0], ["Cl", "4e", 0.0285, 0.252, 0.3483], ["Cl", "4e", 0.2961, 0.7395, 0.4822], ["Cl", "4e", 0.35, 0.2267, 0.1725]], "relaxed_in": "r²SCAN+rVV10", "starting_structure": "a calculated one from the Alexandria database"}, "values": {"refractive_index_at_long_wavelengths": 2.87, "electronic_permittivity": 8.54, "refractive_index_at_589_nm": 1.77, "refractive_index_at_589_nm_by_polarisation": {"at 16° from a": 0.99, "along b": 2.06, "at 42° from c": 2.26}, "birefringence_at_long_wavelengths": 1.338, "birefringence_at_589_nm": 1.269, "abbe_number": null, "onset_of_direct_absorption_at_1_per_μm_eV": 1.38, "onset_above_band_gap_eV": 0.0, "onset_of_direct_absorption_at_10_per_μm_eV": 1.41, "direct_absorption_at_589_nm_per_μm": 35, "efficiency_of_an_ideal_solar_cell_0.5_μm_thick_by_direct_absorption_percent": 33.5}, "ground_state": {"method": "r²SCAN+rVV10", "program": "dft", "energy_above_hull_meV_per_atom": 26, "magnetic_order": "antiferromagnetic"}, "notes_on_the_results": {"notes": ["Every transition is moved up by 1.01 eV, which makes the least direct gap 1.38 eV, as in HSE06. That is also its band gap.", "The transition across r²SCAN+rVV10's least direct gap is weak: its Kane energy 2|p|²/m is 0.12 eV, as a mean over polarisations. That is summed over the 2 transitions within about 0.03 eV of the lowest. No transition at that point up to 3.0 eV higher has a mean Kane energy of 1 eV. But absorption is strong just above that gap, so the transition across the least direct gap doesn't describe the edge.", "The polarisations' onsets lie close together: their spread, from where one reaches 1 per μm to where all do, is 0.01 eV.", "Up to 8 eV, the mean ε₂, smoothed by 0.1 eV, has peaks of 24 at 1.6 eV and 3.7 at 3.3 eV.", "Light of 589 nm lies above the direct gap, so the index there is the real part of a complex one, which we haven't tested and which can change fast with the wavelength. The mean index doesn't rise from 656 nm to 486, where it is 1.82 and 1.44, so it has no Abbe number.", "The mean indices, the absorption, its onsets and the efficiency are from n and k averaged over the three principal polarisations, whose permittivities are the eigenvalues of the complex tensor. The electronic permittivity is the mean of those eigenvalues in the static limit, and so needn't be the mean index squared. At 589 nm the three polarisations have indices of 1.00, 2.06 and 2.25, and coefficients 4πk/λ of 59, 34 and 13 per μm. The principal polarisations aren't all linear here, so their indices differ from those of linear ones, which give the birefringence. Where the polarisations differ much, a real film or powder can be far from their mean, depending on its grains' size and orientation. For the first polarisation, ε₁ is negative, and a flat face would reflect 65% of the light, so the coefficient says how fast light dies away inside the crystal, and not how much of a beam is absorbed. Strong transitions at lower photon energies push at least one polarisation's ε₁ near or below zero there. Local fields and those transitions' lifetimes would move and weaken that resonance, so the values at this wavelength are only rough.", "Sunlight (AM1.5G) offers 33.7 mA/cm² above the band gap of 1.38 eV, of which a film 500 nm thick on a mirror, with no reflection at its front, absorbs 33.6. With only the radiative loss of a perfect absorber with that gap, a film's efficiency would be 33.5%. That is as uncertain as the absorption near the edge.", "The shift exceeds the gap that it corrects, so the strength of the absorption near the edge is uncertain. Where that absorption is strong, the index is uncertain too, even at long wavelengths. In a magnet one shift for all transitions is crude, and those within an ion's own shell, which colour many such crystals, are missing.", "The remaining notes are on the crystal's structure and ground state.", "In r²SCAN+rVV10, a gap as narrow as this crystal's is often half the real one, or less."]}, "run_times": {"this_property": ["HSE06 single point with band energies (36 atoms, 12 k-points, bands at 9 k-points, spin-polarised): 3.3 min on 32 vCPUs (Intel Xeon).", "r²SCAN+rVV10 single point with independent-particle optics (36 atoms, 112 k-points, 56-point k-mesh for the optics, 333 bands, k·p interpolation between the k-points, spin-polarised): 6.2 min on 16 vCPUs (Intel Xeon).", "r²SCAN+rVV10 single point with independent-particle optics (36 atoms, 112 k-points, 1 k-point for the optics, 44 empty bands, spin-polarised): 2.5 min on 16 vCPUs (Intel Xeon).", "Together these used 4.1 vCPU-hours."]}}